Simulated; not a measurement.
{"formula": "Y3Au2Al", "space_group": "P4/mmm", "property": "surface energy and work function", "of": {"face": "(1 0 0)", "termination": "half a plane of Au2Al, with 3 Y at 1.79 Å beneath it as cut"}, "method": {"name": "r²SCAN on a slab", "program": "dft", "known_error": "In our r²SCAN tests, work functions were 0.2 eV too low on average and up to 0.7 (37 faces of 16 crystals), and five elements' mean surface energies within 21% of measurement; compounds' are untested."}, "notes": ["The surface stress is rough: in our test on one face of a metal, it went from 0.8 to 1.9 N/m with the mesh and the thickness.", "The cut leaves half of one plane on each side, and a face that ends in a whole plane can have very different values.", "The cut breaks 20.5 Y–Au (3.06 to 3.15 Å), 10.3 Y–Al (3.14 Å), 7.7 Y–Y (3.58 Å) and 5.1 Au–Au (3.58 Å) bonds per nm², for the two new faces together.", "The slab is bare and stoichiometric. A learned potential (PET-OMat) chose its cut and starting positions, from which r²SCAN relaxed it. A reconstruction may have been missed, and no other thickness was tried.", "The values leave out spin–orbit coupling."], "values": {"surface_energy_J_per_m2": 1.36, "work_function_eV": 3.91, "tensile_surface_stress_averaged_over_directions_N_per_m": 0.4, "outer_atoms_move_out_from_slab_middle_A": {"Au": -0.16, "Al": -0.4}}, "structure": {"cell": {"a": 3.579, "c": 10.884}, "sites": [["Y", "1a", 0, 0, 0], ["Y", "2g", 0, 0, 0.3296], ["Au", "2h", 0.5, 0.5, 0.1717], ["Al", "1d", 0.5, 0.5, 0.5]], "relaxed_in": "r²SCAN", "starting_structure": "a calculated one from the Alexandria database", "slab": {"atoms": 48, "thickness_A": 14.3, "surface_cell": {"a": 3.58, "b": 21.77, "gamma": 90.0}}}, "ground_state": {"method": "r²SCAN", "program": "dft", "energy_above_hull_meV_per_atom": 41, "magnetic_order": "none"}, "notes_on_the_results": {"notes": ["Another cut of this face gives 1.42 J/m², as the mean of its two sides."]}, "run_times": {"this_property": ["The learned potential PET-OMat, first guess at the structure, which DFT may not use (6 atoms): 8 s on 4 vCPUs (AMD EPYC).", "The learned potential PET-OMat, screening and relaxations of candidate slabs, 3 runs (at most 112 atoms): from 13 s (1 face) to 3.0 min (14 faces) on 16 vCPUs, summing to 4.1 min.", "r²SCAN relaxation in a fixed cell, 3 runs (cell with vacuum): from 39 s (30 atoms, 33 k-points, 7 steps) to 78 s (48 atoms, 22 k-points, 6 steps) on 16 vCPUs, summing to 2.9 min.", "r²SCAN relaxation in a fixed cell (6 atoms, 121 k-points, cell with vacuum, 4 steps): 15 s on 4 vCPUs (AMD EPYC).", "r²SCAN single point, 4 runs: from 12 s (12 atoms, 912 k-points) to 71 s (48 atoms, 48 k-points, cell with vacuum) on 16 vCPUs, summing to 2.7 min.", "r²SCAN single point, 4 runs (6 atoms): from 12 s (256 k-points, cell with vacuum) to 41 s (1,664 k-points) on 4 vCPUs (AMD EPYC), summing to 80 s.", "Together these used 2.7 vCPU-hours.", "These runs were for 4 cuts of its faces together."]}}